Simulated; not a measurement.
{"formula": "Y6Sb3AsS2", "space_group": "C2/m", "property": "orbital make-up of the electronic states", "method": {"name": "r²SCAN+rVV10, with Löwdin's projections of the states", "program": "our DFT code", "known_error": "In our tests on 61 crystals, our DFT code and VASP agreed within 0.05 eV on a centre and 1 point on a share nine times in ten, but another choice of orbitals often changes a share by 10 to 60% of itself, and typically moves a centre by 0.1 eV, or by 0.3 for an early metal's d and 0.7 for a metal's p."}, "notes": ["Our DFT code projects the states on free atoms' orbitals, made orthogonal by Löwdin's method, and our own script averages over energy, so counts and shares are approximate.", "A shell's centre is the mean energy of the middle 80% of its filled states, over all its element's atoms, and its marks are the means around their 10% and 90% points. Its count includes its share of the bonds, so a formally empty shell has one too.", "Energies are from the Fermi level, and states are counted down to −17 eV. A shell may have gaps between its marks, so its centre is a mean and needn't be a level. Weight in a distant band can pull a mark far out, and the centre too.", "Densities of states are of both spins, and are converged to about 5%, except beside narrow peaks and in dips. Those at the Fermi level are averaged over about 0.1 eV, so beside a steep edge they take in its tail.", "The rest of the states lies in shells that aren't named, such as most elements' outer s, or in no orbital, as between the atoms. Most metals' empty p shells aren't projected on, so their neighbours' counts and shares take in part of that weight.", "The d shell of Y is wide enough to take in part of the neighbours' states, so its weight in the filled states and at the Fermi level can be too high.", "These states are calculated without spin–orbit coupling, which would split Sb 5p."], "values": {"filled_shells": {"Y 4d": {"electrons_per_atom": 2.0, "centre_eV": null, "lower_mark_eV": null, "upper_mark_eV": -0.8}, "Sb 5s": {"electrons_per_atom": 1.5, "centre_eV": -9.74, "lower_mark_eV": -10.2, "upper_mark_eV": -8.9}, "Sb 5p": {"electrons_per_atom": 3.9, "centre_eV": -2.8, "lower_mark_eV": -4.3, "upper_mark_eV": -1.6}, "As 4s": {"electrons_per_atom": 1.5, "centre_eV": -11.47, "lower_mark_eV": -11.5, "upper_mark_eV": -10.7}, "As 4p": {"electrons_per_atom": 4.0, "centre_eV": -3.34, "lower_mark_eV": -4.4, "upper_mark_eV": -2.1}, "S 3p": {"electrons_per_atom": 4.7, "centre_eV": -5.17, "lower_mark_eV": -5.8, "upper_mark_eV": -3.9}}, "states_at_the_fermi_level_per_eV_per_atom": 0.29, "mean_states_per_eV_per_atom_in_ranges_from_the_fermi_level": {"−1.5 to 0 eV": 0.17, "−0.3 to 0 eV": 0.24, "0 to 0.3 eV": 0.37, "0 to 1.5 eV": 0.49}, "shares_at_the_fermi_level_percent": {"Y 4d": 79, "Sb 5p": 9, "S 3p": 3, "As 4p": 2, "the rest": 6}, "states_at_the_fermi_level_per_eV_per_atom_of_its_element": {"Y 4d": 0.46, "Sb 5s": 0.003, "Sb 5p": 0.11, "As 4s": 0.005, "As 4p": 0.076, "S 3p": 0.05}}, "structure": {"cell": {"a": 7.219, "b": 12.503, "c": 7.247, "beta": 109.39}, "sites": [["Y", "4i", 0.2436, 0, 0.731], ["Y", "8j", 0.244, 0.3333, 0.7321], ["Sb", "2a", 0, 0, 0], ["Sb", "4g", 0, 0.3337, 0], ["As", "2d", 0, 0.5, 0.5], ["S", "4h", 0, 0.1664, 0.5]], "relaxed_in": "r²SCAN+rVV10", "starting_structure": "a calculated one from the Alexandria database"}, "ground_state": {"method": "r²SCAN+rVV10", "program": "our DFT code", "energy_above_hull_meV_per_atom": 38, "magnetic_order": "none"}, "notes_on_the_results": {"notes": ["Part of Y 4d lies far down, among the s bands, which pull its lower mark down to −9.0 eV, and can pull its centre too, which comes out at −3.46 eV, so neither is given as a value.", "Within 1.5 eV of the Fermi level the density of states, per eV and atom and averaged over about 0.1 eV, is highest (0.77) at the upper end of that range. Within 1.5 eV of the Fermi level it is lowest (0.11) at −0.95 eV."]}, "run_times": {"this_property": ["Our DFT code, r²SCAN+rVV10 single point with density of states (12 atoms, 180 k-points, 1,210-point k-mesh for the density of states): 52 s on 16 vCPUs (AMD EPYC)."]}}